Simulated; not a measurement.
{"formula": "SrCaTi2Ge2O10", "space_group": "P2_1", "property": "piezoelectric response", "method": {"name": "r²SCAN, from the Berry phases and stresses of strained cells, the Born charges and the vibrations at Γ, at 0 K", "program": "dft", "known_error": "In our tests of r²SCAN on three crystals like wurtzite, d₃₃ was 2 to 20% from the measured one, and a soft crystal's coefficients, or those whose electrons' and atoms' parts largely cancel, can be much further off."}, "notes": ["The coefficients are the independent ones of one domain, in Voigt's notation, with x along a and y in the plane of a and b. e is for a held strain, and d for a free crystal. Both change sign in the inverted crystal.", "The remaining notes are on the crystal's structure and ground state.", "In a wide-gap oxide of Ti, V, Nb, Ta, Mo or W, the gap in r²SCAN is typically 0 to 15% below the measured edge of absorption, by our tests."], "caution": "Some of these results are doubtful; see the notes after them.", "values": {"largest_longitudinal_e_C_per_m2": 0.6, "largest_longitudinal_d_pC_per_N": null, "largest_shear_d_pC_per_N": null, "size_of_hydrostatic_d_pC_per_N": 0.6, "largest_longitudinal_g_mV_m_per_N": null, "largest_thickness_coupling_k2_percent": 0.8, "largest_shear_thickness_coupling_k2_percent": null, "largest_clamped_film_e31f_C_per_m2": 1.82, "largest_harvesting_figure_GPa": null, "e_C_per_m2": {"e14": 0.41, "e16": -0.23, "e21": -0.05, "e22": 0.04, "e23": -0.12, "e25": 0.02, "e34": -0.45, "e36": 0.34}, "d_pC_per_N": null, "elastic_constants_GPa": {"C11": 191, "C12": 72.9, "C13": 62.8, "C22": 271, "C23": 77.0, "C33": 205, "C44": 32.0, "C55": 77.9, "C66": 55.0, "C15": 48.2, "C25": 11.5, "C35": 5.2, "C46": 30.5}}, "structure": {"cell": {"a": 6.735, "b": 8.977, "c": 7.19, "beta": 113.66}, "sites": [["Sr", "2a", 0.248, 0, 0.0056], ["Ca", "2a", 0.2493, 0.3458, 0.5018], ["Ti", "2a", 0.2441, 0.6729, 0.7568], ["Ti", "2a", 0.2561, 0.6686, 0.2636], ["Ge", "2a", 0.2511, 0.356, 0.001], ["Ge", "2a", 0.2507, 0.9876, 0.5023], ["O", "2a", 0.05, 0.2383, 0.8344], ["O", "2a", 0.0655, 0.1117, 0.3301], ["O", "2a", 0.1388, 0.8773, 0.6378], ["O", "2a", 0.1596, 0.4618, 0.1558], ["O", "2a", 0.25, 0.604, 0.5], ["O", "2a", 0.2499, 0.7288, 0.9998], ["O", "2a", 0.3424, 0.4627, 0.8467], ["O", "2a", 0.3625, 0.876, 0.3674], ["O", "2a", 0.4363, 0.1136, 0.6704], ["O", "2a", 0.4502, 0.2372, 0.167]], "relaxed_in": "r²SCAN", "starting_structure": "a calculated one from the Materials Project"}, "ground_state": {"method": "r²SCAN", "program": "dft", "energy_above_hull_meV_per_atom": 0, "magnetic_order": "none"}, "notes_on_the_results": {"notes": ["Strain coefficients, for a free crystal, as calculated but too unsure to count: d₁₄ = 35.9, d₁₆ = −24.1, d₂₁ = −0.4, d₂₂ = 0.4, d₂₃ = −0.6, d₂₅ = 0.5, d₃₄ = −42.3 and d₃₆ = 29.7 pC/N.", "The longitudinal e is largest in size along (x, y, z) = (−0.49, 0.57, 0.66), at −0.60 C/m². Of that, +0.02 comes from the electrons with the atoms held, and −0.62 from the atoms' shifts, to which the vibration at 69 cm⁻¹ (68% Sr and 19% O, by kinetic energy) gives −0.96.", "A plate's most nearly longitudinal thickness vibration has a coupling k² of up to 0.8%, with the plate's normal along (x, y, z) = (−0.58, −0.58, 0.57). Along it, the static permittivity with the cell held is 36.7, and the stiffness against stretching is 139 GPa. A shear thickness vibration's k² is too unsure to count as a result, since a small error in the forces would change it by more than a quarter.", "In a film that its substrate holds in the plane, the transverse coefficient e₃₁,f, which is the charge on its faces for a stretch in the plane, is up to 1.82 C/m² in size, with the film's normal along (x, y, z) = (−0.58, 0.22, 0.78). With that normal, e₃₁,f is +1.82 C/m² for a stretch along (x, y, z) = (0.08, 0.97, −0.21), against +0.47 for one across that. Of the +1.82, −0.05 comes from the electrons with the atoms held, and +1.87 from the atoms' shifts, to which the vibration at 69 cm⁻¹ (68% Sr and 19% O, by kinetic energy) gives +3.09. Its square over the permittivity is too unsure to count as a result, since a small error in the forces would change that by more than a quarter.", "The strain coefficients d are too unsure to count one by one, since together they would change by more than a quarter with C₁₁, C₂₂, … C₆₆ each 1 GPa stiffer and the vibrations stiffer by their likely error. Most of that change comes from the vibrations, the lowest of which is at 53 cm⁻¹. So stiffened, the largest longitudinal d would be 15.8 pC/N, a plate's largest voltage coefficient g would be 49.5 mV m/N and the largest shear coefficient would be 40.4 pC/N. The hydrostatic coefficient, which is the polarisation that an equal pressure on all sides gives, is less sensitive, and is 0.6 pC/N in size. For a field along the polar axis, in whichever sense gives the larger result, the least of the three principal strain coefficients is −0.4 pC/N. That is no further from zero than its error of 0.8 pC/N, so its sign isn't settled.", "Those oversensitive figures came out as follows: the shear k² 10.0%, e₃₁,f²/ε 7.5 GPa, the largest longitudinal d 26.1 pC/N, a plate's largest g 77.2 mV m/N and the largest shear coefficient 67.2 pC/N."]}, "run_times": {"this_property": ["r²SCAN DFPT Γ-point phonons, permittivity and Born charges with their ground state (32 atoms, 24 k-points, further k-points of its own for the field's response): 8.3 min on 4 vCPUs (AMD EPYC 9R45).", "r²SCAN single point with Berry-phase polarisation, 9 runs (32 atoms, 48 k-points): 53 s to 1.7 min each on 4 vCPUs (Intel Xeon), summing to 12 min.", "Together these used 82 vCPU-minutes."]}}